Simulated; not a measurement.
{"material": "amorphous Si₉₅B₅ oxide", "family": "silicate glasses and oxynitrides", "design": {"base": "Si", "second": "B", "second_percent": 5, "third": null, "third_percent": 0, "fourth": null, "fourth_percent": 0, "nitrogen": 0}, "nominal_atomic_percent": {"B": 1.68, "O": 66.39, "Si": 31.93}, "method": "One cell of this glass, which learned potentials quenched from the melt and DFT then relaxed. One cell's values scatter about the glass's. Springs kept the hot anions from pairing. So fast a quench leaves more disorder than a real glass has, and the composition may really crystallise or unmix. VASP then calculated the cells in r²SCAN+rVV10 at one k-point, without spin. A cell counts as relaxed if no force is over 0.15 eV/Å. A learned potential proposes how the ions follow a strain or a field, and directions in which it slides are pinned. That can leave one cell's modulus a fifth too high. The moduli are Voigt's averages, an upper bound. Neighbours are counted within 1.32 times the cation's usual distance to its three nearest anions, and their means are over the cations. The mean bond length averages each kind of bond's median. The formation energy is from the elements' crystals and molecules, whose runs had their own cutoff and k-meshes, with no correction. The electrons' responses are plain r²SCAN's. The spectrum is of independent electrons on a finer mesh, with the empty bands raised by HSE06's shift. Tauc's line is fitted where α is 30,000 to 200,000 per cm, and no gap is given where it ends well below the cells' lowest transitions. The index is at 633 nm, from ε∞ in a finite field, with that spectrum's dispersion.", "check_against_measurements": {"summary": "Against measurements on dense films and bulk glasses of oxides and oxynitrides, this method's mean error, and its root-mean-square error in a change, were: density 1% low and 5% (45 cases); Young's modulus 18% low and 21% (29 cases); index 1% high and 3% (34 cases); dielectric constant κ 3% low and 37% (76 cases); Tauc gap 13% low and 23% (31 cases, and 1 with no value). Over amorphous materials of all sorts, they were 1% high and 2% for 50 bond lengths, and 1% high and 13% for 53 coordination numbers. No formation energy or thermal conductivity was compared.", "properties": {"density": {"bar": "met", "least_change_taken_as_resolved": "12%"}, "Young's modulus": {"bar": "missed, with an error in a change of 21% (23% among films), against a bar of 11% and 64% for predicting no change", "least_change_taken_as_resolved": "26%"}, "refractive index": {"bar": "missed, with an error in a change of 4.1% among films, against a bar of 3.5% and 19% for predicting no change", "least_change_taken_as_resolved": "7%"}, "dielectric constant κ": {"bar": "missed, with an error in a change of 37% (45% among films), against a bar of 15% and 90% for predicting no change", "least_change_taken_as_resolved": "57%"}, "Tauc gap": {"bar": "missed, with an error in a change of 23%, against a bar of 9% and 39% for predicting no change", "least_change_taken_as_resolved": "26%"}, "mean bond length": {"bar": "missed, with an error in a change of 2.7% among films, against a bar of 2% and 22% for predicting no change", "least_change_taken_as_resolved": "4%"}, "mean coordination number": {"bar": "missed, with an error in a change of 13% (15% among films), against a bar of 10% and 69% for predicting no change", "least_change_taken_as_resolved": "17%"}}}, "atoms_in_the_cell": {"B": 2, "O": 67, "Si": 32}, "density_g_per_cm3": 2.25, "youngs_modulus_gpa": 57.488, "mean_coordination": 3.941, "mean_bond_length_angstrom": 1.608, "formation_energy_ev_per_atom": -2.923, "static_dielectric_constant": 3.939, "refractive_index": 1.474, "tauc_gap_ev": 8.118, "bulk_modulus_gpa": 46.566, "shear_modulus_gpa": 22.209, "electronic_dielectric_constant": 2.151, "hse06_gap_between_levels_at_gamma_ev": 7.173, "failures": [], "structure_from_the_learned_potential": {"cubic_cell_side_angstrom": 11.382, "positions_angstrom": {"B": [[10.697, 5.551, 8.916], [1.008, 5.757, 4.617]], "O": [[0.446, 8.853, 9.519], [4.936, 8.128, 5.355], [3.234, 9.27, 3.738], [5.061, 0.895, 8.782], [7.35, 8.125, 4.675], [2.281, 6.142, 0.96], [1.651, 4.66, 5.096], [10.029, 4.712, 9.753], [7.191, 10.787, 8.827], [0.333, 6.304, 9.4], [7.605, 3.148, 5.388], [3.668, 5.816, 3.12], [7.159, 1.62, 10.228], [5.355, 4.178, 11.375], [2.488, 2.867, 6.537], [9.411, 9.424, 8.622], [6.964, 8.252, 8.871], [10.257, 5.61, 7.619], [5.853, 10.044, 3.471], [9.615, 5.187, 0.979], [6.476, 5.889, 9.706], [5.457, 1.376, 3.668], [10.408, 10.774, 10.646], [9.977, 8.87, 4.036], [5.995, 5.876, 4.42], [3.048, 1.514, 4.465], [8.782, 6.955, 2.771], [2.957, 10.467, 8.487], [0.231, 6.451, 5.481], [2.076, 3.846, 2.173], [1.079, 6.081, 3.3], [2.348, 1.317, 8.912], [2.487, 5.006, 7.936], [4.756, 6.795, 0.166], [0.903, 9.457, 2.59], [2.554, 7.534, 10.255], [9.142, 6.797, 5.504], [4.782, 10.797, 5.429], [8.166, 9.471, 10.926], [5.312, 2.043, 6.112], [9.851, 9.712, 1.613], [2.914, 11.164, 1.942], [0.297, 3.769, 0.223], [2.005, 1.789, 0.504], [7.04, 2.518, 1.251], [7.26, 0.478, 5.269], [8.278, 4.467, 3.139], [1.741, 0.359, 6.427], [0.104, 2.074, 2.234], [2.071, 7.558, 7.762], [4.468, 1.949, 1.206], [5.51, 4.052, 2.555], [0.182, 11.082, 8.319], [3.765, 0.083, 10.89], [4.545, 6.985, 8.403], [3.669, 5.822, 6.131], [8.518, 0.419, 0.792], [3.072, 8.64, 1.2], [9.458, 2.217, 3.838], [4.262, 3.795, 4.682], [0.475, 1.978, 4.849], [9.935, 4.366, 5.276], [7.111, 5.85, 0.999], [7.348, 1.731, 7.653], [10.731, 11.318, 3.574], [6.589, 6.632, 6.902], [9.278, 2.778, 11.289]], "Si": [[6.243, 7.159, 5.391], [4.633, 9.456, 4.496], [10.786, 10.031, 9.258], [1.33, 7.563, 9.218], [6.673, 0.915, 8.878], [4.884, 4.952, 3.719], [5.967, 0.002, 4.407], [10.741, 9.827, 2.961], [8.02, 1.83, 0.188], [2.655, 4.471, 6.365], [10.149, 4.133, 11.256], [3.303, 0.894, 0.829], [6.936, 1.867, 6.109], [3.639, 0.361, 9.309], [10.897, 1.533, 3.627], [8.405, 5.601, 1.97], [2.501, 9.64, 2.338], [4.492, 2.185, 4.71], [7.924, 9.451, 9.308], [9.228, 10.432, 0.33], [3.255, 6.453, 7.602], [1.883, 1.705, 5.566], [1.716, 0.085, 8.004], [2.268, 5.437, 2.392], [5.553, 3.137, 1.236], [5.934, 5.701, 11.248], [1.117, 2.877, 1.281], [8.812, 3.586, 4.39], [3.209, 7.294, 0.311], [10.245, 5.772, 6.029], [8.852, 7.715, 4.203], [6.166, 6.913, 8.462]]}}, "structure_relaxed_by_dft": {"cubic_cell_side_angstrom": 11.371, "positions_angstrom": {"B": [[10.679, 5.557, 8.907], [0.996, 5.748, 4.605]], "O": [[0.457, 8.859, 9.519], [4.934, 8.127, 5.374], [3.229, 9.248, 3.746], [5.055, 0.901, 8.775], [7.344, 8.14, 4.684], [2.285, 6.124, 0.947], [1.654, 4.658, 5.084], [10.014, 4.723, 9.753], [7.177, 10.772, 8.79], [0.332, 6.31, 9.379], [7.589, 3.157, 5.386], [3.651, 5.819, 3.125], [7.153, 1.59, 10.24], [5.345, 4.159, 11.36], [2.483, 2.863, 6.526], [9.405, 9.409, 8.61], [6.961, 8.234, 8.866], [10.232, 5.614, 7.612], [5.843, 10.035, 3.478], [9.615, 5.185, 0.989], [6.475, 5.866, 9.692], [5.466, 1.389, 3.673], [10.393, 10.777, 10.626], [9.977, 8.857, 4.035], [5.995, 5.887, 4.402], [3.048, 1.526, 4.443], [8.752, 6.957, 2.768], [2.956, 10.448, 8.473], [0.226, 6.444, 5.476], [2.083, 3.831, 2.172], [1.055, 6.061, 3.28], [2.345, 1.315, 8.892], [2.496, 5.0, 7.927], [4.757, 6.778, 0.162], [0.908, 9.438, 2.585], [2.558, 7.526, 10.239], [9.121, 6.781, 5.491], [4.768, 10.797, 5.436], [8.148, 9.482, 10.91], [5.302, 2.044, 6.118], [9.852, 9.684, 1.6], [2.924, 11.139, 1.949], [0.306, 3.764, 0.213], [1.996, 1.767, 0.509], [7.032, 2.516, 1.266], [7.253, 0.48, 5.285], [8.262, 4.465, 3.14], [1.754, 0.352, 6.404], [0.09, 2.089, 2.23], [2.071, 7.559, 7.745], [4.461, 1.938, 1.218], [5.486, 4.053, 2.555], [0.181, 11.073, 8.292], [3.756, 0.077, 10.876], [4.545, 6.978, 8.394], [3.665, 5.83, 6.111], [8.531, 0.425, 0.819], [3.083, 8.619, 1.204], [9.437, 2.211, 3.838], [4.263, 3.806, 4.695], [0.47, 1.97, 4.841], [9.932, 4.36, 5.264], [7.102, 5.829, 0.995], [7.345, 1.748, 7.66], [10.721, 11.306, 3.549], [6.586, 6.608, 6.894], [9.265, 2.782, 11.284]], "Si": [[6.242, 7.16, 5.39], [4.623, 9.449, 4.507], [10.777, 10.028, 9.24], [1.333, 7.565, 9.204], [6.666, 0.915, 8.875], [4.874, 4.961, 3.72], [5.962, 0.006, 4.413], [10.736, 9.808, 2.952], [8.017, 1.827, 0.206], [2.659, 4.468, 6.352], [10.143, 4.132, 11.249], [3.302, 0.88, 0.833], [6.928, 1.876, 6.117], [3.636, 0.358, 9.296], [10.877, 1.532, 3.618], [8.395, 5.597, 1.97], [2.506, 9.617, 2.342], [4.492, 2.195, 4.711], [7.914, 9.444, 9.29], [9.222, 10.424, 0.332], [3.256, 6.452, 7.587], [1.882, 1.702, 5.549], [1.718, 0.079, 7.982], [2.26, 5.426, 2.383], [5.543, 3.128, 1.244], [5.93, 5.68, 11.232], [1.119, 2.87, 1.275], [8.798, 3.584, 4.387], [3.213, 7.279, 0.304], [10.229, 5.767, 6.025], [8.838, 7.716, 4.2], [6.166, 6.896, 8.452]]}}, "run_times": ["melt and quench on the learned potential PET-MAD-S 1.6, 6 runs (99 to 101 atoms): 8,815 to 9,599 s each on 4 vCPUs (AMD EPYC).", "r²SCAN+rVV10 relaxation in VASP, 6 runs (99 to 101 atoms): 222 to 418 s each on 16 vCPUs (AMD EPYC, Intel Xeon).", "r²SCAN response to a field in VASP, 4 runs (101 atoms): 760 to 2,223 s each on 16 vCPUs (AMD EPYC, Intel Xeon).", "r²SCAN response to a field in VASP (again, by damped steps, as the Born charges had missed their sum rule), 2 runs (101 atoms): 896 to 1,574 s each on 16 vCPUs (AMD EPYC, Intel Xeon).", "r²SCAN+rVV10 force constants in VASP, 4 runs (101 atoms): 462 to 653 s each on 16 vCPUs (Intel Xeon).", "r²SCAN+rVV10 elastic constants in VASP, 6 runs (99 to 101 atoms): 602 to 1,124 s each on 16 vCPUs (AMD EPYC, Intel Xeon).", "HSE06 levels in VASP, 4 runs (101 atoms): 121 to 210 s each on 16 vCPUs (AMD EPYC, Intel Xeon).", "r²SCAN optical spectrum in VASP, 4 runs (101 atoms): 443 to 631 s each on 16 vCPUs (AMD EPYC, Intel Xeon)."]}